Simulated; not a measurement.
{"formula": "AlTiO3", "space_group": "P1", "property": "lattice thermal conductivity", "of": {"temperature_K": 300}, "method": {"name": "the phonons' Boltzmann equation with three-phonon, four-phonon and isotope scattering but none by spins, and wave-like tunnelling between branches, on forces from r²SCAN+U", "program": "The DFT code, phono3py 4.13 and FourPhonon 1.3, with our own scripts for the force constants", "known_error": "Our test against measurement left out runs that failed such a check."}, "notes": ["The crystal is taken as perfectly ordered, and any mixing of its elements on one kind of site, as in a solid solution, would usually lower the conductivity, and greatly if their masses differ widely.", "The forces are those of the antiferromagnetic state that was calculated, at 0 K. Heat that the spins carry is left out, and so is their scattering of phonons. That scattering would lower the lattice's part, above all where the spins are disordered. In our test at 300 K, MnF₂, MnO and MnTe, and NiO and Fe₂O₃ with a U, came out at 0.7 to 1.4 times their measured conductivities, but Cr₂O₃ at 3.4 times.", "An element's sites are numbered in the order in which the structure lists them.", "Wavevectors q are in the reciprocal axes of the conventional cell.", "The remaining notes are on the crystal's structure and ground state.", "The crystal's structure is within 0.1 Å of space group P-1.", "r²SCAN+U can choose the wrong magnetic order, or give one to a crystal that really has none.", "A U can give moments to a compound with one d electron that really has none, as it does the metal SrVO₃, and VO₂, whose ions really pair.", "With a U, an order of the d orbitals can distort a crystal far more than it really does."], "caution": "Some of these results are doubtful; see the notes after them.", "values": {"conductivity_W_per_m_K": null}, "structure": {"cell": {"a": 4.926, "b": 4.933, "c": 5.328, "alpha": 63.46, "beta": 63.83, "gamma": 60.2}, "sites": [["Al", "1a", 0, 0, 0], ["Al", "1a", 0.3038, 0.3044, 0.0909], ["Ti", "1a", 0.5147, 0.5011, 0.4851], ["Ti", "1a", 0.7854, 0.8113, 0.6061], ["O", "1a", 0.1069, 0.7061, 0.8117], ["O", "1a", 0.2078, 0.5893, 0.2889], ["O", "1a", 0.3817, 0.0916, 0.8098], ["O", "1a", 0.6009, 0.9258, 0.2712], ["O", "1a", 0.7113, 0.3762, 0.8073], ["O", "1a", 0.9366, 0.199, 0.2771]], "relaxed_in": "r²SCAN+U (U = 1.4 eV on Ti)", "starting_structure": "a calculated one from the Alexandria database"}, "ground_state": {"method": "r²SCAN+U", "program": "dft", "energy_above_hull_meV_per_atom": 33, "magnetic_order": "antiferromagnetic"}, "notes_on_the_results": {"notes": ["The conductivity isn't settled, since the fitted force constants miss the cubic forces by 25.7%, where the limit is 25%. That is a failure of the fit, which in a magnet or a metal can come of the electrons changing their state as the atoms move.", "The solution itself came to 15.5 W/(m K), as a mean over directions. That and the figures below may be far off, and count as no values. The force constants were fitted to the forces in 142 randomly displaced supercells, with Born charges found by perturbation theory with PBEsol+U, on the crystal as relaxed in that, with a U of 4 eV on Ti.", "By direction, the solution came to 15.5 W/(m K) along a, 14.2 along b and 16.2 along c, and its principal values are 14.2, 15.7 and 16.8. The lowest lies 6° from b.", "The heat capacity is 3.02 MJ/(m³ K). In displacements as large as classical thermal motion's, the cubic forces are 14% of the harmonic ones. The strongest bonds set that figure, which says little of a loosely held atom. Over all the modes, most of which carry little heat, the phonons' widths are on average 1.2% of their frequencies. Four-phonon collisions make 3% of the scattering of those that carry the heat.", "Half of the heat is carried by phonons below 106 cm⁻¹, and nine tenths below 269, in a spectrum that reaches 785. Half is carried by free paths of over 58 nm, in modes that hold 0.70% of the heat capacity. Half is carried by phonons that are faster than 5.1 km/s, and half by those that live longer than 9.4 ps. These medians follow whichever modes still carry the heat, so more scattering can raise them.", "By frequency, in steps of 50 cm⁻¹ from zero, the shares of the heat are 15, 33, 24, 13, 4, 4, 2 and 2%, with 3% above 400. By branch, counted from the lowest at each wavevector, the first 6 carry 24, 33, 29, 1, 1 and 2%, and the other 24 together 9%.", "These are the 8 modes with the largest shares of the heat on this mesh of 1,089 wavevectors, each with its number of equivalent wavevectors, its frequency, speed and lifetime, and their joint share: branch 3 at q = (0, 0, 1/9), ×2, 78 cm⁻¹, 9.4 km/s, 46 ps, 3.9%; branch 3 at q = (1/11, 0, 0), ×2, 73 cm⁻¹, 9.7 km/s, 29 ps, 2.5%; branch 3 at q = (0, 1/11, 0), ×2, 69 cm⁻¹, 9.2 km/s, 30 ps, 2.3%; branch 3 at q = (1/11, 1/11, 1/9), ×2, 76 cm⁻¹, 9.4 km/s, 24 ps, 2.1%; branch 2 at q = (1/11, 1/11, 0), ×2, 47 cm⁻¹, 5.4 km/s, 78 ps, 2.0%; branch 2 at q = (1/11, 0, 1/9), ×2, 53 cm⁻¹, 5.6 km/s, 67 ps, 1.9%; branch 1 at q = (1/11, 1/11, 0), ×2, 39 cm⁻¹, 5.7 km/s, 54 ps, 1.5%; branch 2 at q = (1/11, 0, 0), ×2, 42 cm⁻¹, 6.0 km/s, 46 ps, 1.5%. The modes nearest Γ also stand for the longer waves that the mesh misses, so their shares, and those of the lowest frequencies, depend on the mesh.", "It would be 3% higher without four-phonon scattering, 1% higher with one isotope of each element, and the same by relaxation times. Tunnelling between modes gives 3% of it, or 0.44 W/(m K), which is left out of the shares of the heat above. Our own correction for the longest sound waves, which phono3py's mesh samples poorly, gives 15% of the conductivity. In grains of 100 nm, whose walls scatter every phonon, it is 9.26 W/(m K), or 60% as much. Of the heat in those grains, tunnelling aside, half is carried below 140 cm⁻¹ and nine tenths below 326, and the lowest three branches carry 76%. With the bulk crystal's tunnelling, the conductivity within such a grain is 9.05 W/(m K) along a, 8.76 along b and 9.54 along c. Tunnelling isn't calculated again for the mean values without four-phonon scattering, with one isotope of each element and in grains, but is held at 0.44 W/(m K).", "By the fitted force constants, the lowest optical mode at Γ is 237 cm⁻¹, with 82% of its kinetic energy on Ti (41% on Ti2 and 41% on Ti1) and 13% on Al; and the lowest mode of the waves that double the cell, at q = (1/2, 0, 0), is 155 cm⁻¹, with 50% of its kinetic energy on Ti (30% on Ti1 and 20% on Ti2), 32% on O and 18% on Al (11% on Al2).", "A separate calculation of its harmonic spectrum, by frozen waves, found no imaginary mode at its own wavevectors.", "The remaining notes are on the crystal's structure and ground state.", "The crystal's relaxation began in space group R-3 with 10 atoms in the primitive cell, and didn't keep that symmetry."]}, "run_times": {"this_property": ["Drawing of randomly displaced supercells: 5 s on 4 vCPUs (AMD EPYC).", "r²SCAN+U single point, 146 runs (spin-polarised): from 28 s (60 atoms, 12 k-points) to 12 min (100 atoms, 18 k-points) on 16 vCPUs (AMD EPYC), summing to 3.3 h.", "PBEsol+U single point, 4 runs (20 atoms, spin-polarised): from 15 s (32 k-points, light settings) to 31 s (60 k-points) on 4 vCPUs (AMD EPYC), summing to 88 s.", "PBEsol+U search for the lowest filling of the orbitals, 2 runs (20 atoms, 18 k-points, spin-polarised, light settings): 13 to 85 s each on 4 vCPUs (AMD EPYC).", "PBEsol+U relaxation, 2 runs (20 atoms, spin-polarised): 17 s (200 k-points, 2 steps) and 26 s (60 k-points, 8 steps) on 16 vCPUs (AMD EPYC).", "PBEsol+U single point with band energies, 3 runs (20 atoms, 200 k-points, spin-polarised): from 20 s (bands at 15 k-points) to 39 s (bands at 190 k-points) on 16 vCPUs (AMD EPYC), summing to 81 s.", "PBEsol+U DFPT permittivity and Born charges with their ground state (20 atoms, 72 k-points, 288-point k-mesh for the field's response in a reduced basis, spin-polarised): 5.3 min on 16 vCPUs (AMD EPYC).", "phono3py and FourPhonon, phonon Boltzmann transport with three-phonon scattering and randomly sampled four-phonon processes, after a fit of force constants to given forces (10 atoms, 1,089 three-phonon q-points): 24 min on 16 vCPUs (AMD EPYC).", "Together these used 61 vCPU-hours."]}}